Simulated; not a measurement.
{"formula": "Na3Tm2YO6", "space_group": "C2/m", "property": "Bader charges", "method": {"name": "r²SCAN, with Bader's analysis of the density", "program": "our DFT code", "known_error": "In our tests on ten compounds of lanthanides with 4f in the core, our DFT code's charge on the lanthanide was 0.03 to 0.08 e higher than VASP's, and no other element's differed by more."}, "notes": ["A Bader charge is not an oxidation state: in a salt it's usually smaller, and in an alloy it also counts how the atoms share the space.", "Our own script averages the atoms' charges, and gives any maximum of the density on a bond between two like atoms of a non-metal or metalloid to those atoms.", "The remaining notes are on the crystal's structure and ground state.", "Tm is calculated as trivalent, with its 4f electrons held in the core, so their moment and levels are left out. Its PAW file is pslibrary's, regenerated with an added f projector that was set by agreement with VASP.", "Tm's empty 4f level may really lie below the conduction band, and narrow the gap.", "The gap in r²SCAN is usually too narrow, unless a real 4f level lies inside it."], "values": {"mean_charges_e": {"Na": 0.86, "Tm": 2.11, "Y": 2.15, "O": -1.49}, "mean_basin_volumes_Å3": {"Na": 8.4, "Tm": 12.3, "Y": 12.4, "O": 16.4}}, "structure": {"cell": {"a": 5.814, "b": 10.07, "c": 5.813, "beta": 109.48}, "sites": [["Na", "2a", 0, 0, 0], ["Na", "4g", 0, 0.3317, 0], ["Tm", "4h", 0, 0.1666, 0.5], ["Y", "2d", 0, 0.5, 0.5], ["O", "4i", 0.2324, 0, 0.7114], ["O", "8j", 0.2392, 0.331, 0.7107]], "relaxed_in": "r²SCAN", "starting_structure": "a calculated one from the Alexandria database"}, "ground_state": {"method": "r²SCAN", "program": "our DFT code", "energy_above_hull_meV_per_atom": 6, "magnetic_order_without_4f_moments": "none"}, "run_times": {"this_property": ["Our DFT code, r²SCAN single point with Bader charges (12 atoms, 294 k-points): 29 s on 4 vCPUs (Intel Xeon)."]}}